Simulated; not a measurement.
{"formula": "Ta6NbAl", "space_group": "Pm-3", "property": "electric field gradients and quadrupole couplings", "method": {"name": "r²SCAN", "program": "dft", "known_error": "In our tests on 74 crystals, 83 quadrupole couplings of various elements lay typically 10% from the measured ones, and within 25% four times in five, though small ones can be far off."}, "notes": ["The gradients are for atoms at rest. Vzz is the tensor's principal value of largest size. A coupling is the size of eQVzz/h, for the isotope's tabulated quadrupole moment Q (Stone, IAEA, INDC(NDS)-0833, 2021).", "Spin–orbit coupling is left out, which can move the gradients at and beside Ta. In our tests it moved some heavy elements' by next to nothing, and Bi's in Bi₂Se₃ by over half."], "caution": "Some of these results are doubtful; see the notes after them.", "values": {"sites": {"Ta": {"Vzz_1e21_V_per_m2": 20.8, "asymmetry": 0.96, "Vzz_axis": "along ⟨100⟩ (towards a neighbouring Ta)", "isotope": "181Ta", "quadrupole_coupling_size_MHz": 1598, "highest_NQR_line_MHz": 309}, "Nb": {"Vzz_1e21_V_per_m2": 0.0}, "Al": {"Vzz_1e21_V_per_m2": 0.0}}}, "structure": {"cell": {"a": 5.226}, "sites": [["Ta", "6f", 0.2487, 0, 0.5], ["Nb", "1a", 0, 0, 0], ["Al", "1b", 0.5, 0.5, 0.5]], "relaxed_in": "r²SCAN", "starting_structure": "a calculated one from the Alexandria database"}, "ground_state": {"method": "r²SCAN", "program": "dft", "energy_above_hull_meV_per_atom": 52, "magnetic_order": "none"}, "notes_on_the_results": {"notes": ["By Löwdin's projections, Ta's d orbitals hold 4.11 electrons, and dxy + dx²−y² − (dxz + dyz)/2 − dz² is −0.20, with z along the axis of Vzz. These counts move charge from anions to cations, so they compare only between sites with like neighbours, and to about 0.03 electron. A positive imbalance makes Vzz more positive, but uneven p orbitals, which aren't counted, often outweigh it.", "Where the asymmetry is near 1, Vzz's sign and axis say little.", "The remaining notes are on the crystal's structure and ground state.", "Another structure of this formula, one from our own calculations in space group I2_12_12_1, lies 50 meV per atom below the crystal."]}, "run_times": {"this_property": ["r²SCAN single point with electric field gradients (8 atoms, 2,662 k-points): 7 s on 16 vCPUs (AMD EPYC).", "r²SCAN single point with electric field gradients (8 atoms, 1,372 k-points): 13 s on 4 vCPUs (Intel Xeon).", "r²SCAN single point (8 atoms, 686 k-points): 13 s on 4 vCPUs (Intel Xeon).", "Together these used 3.6 vCPU-minutes."]}}